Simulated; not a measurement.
{"molecule": "B(NH2)3", "what": "How triaminoborane ionises, takes up an electron and breaks into ions, in the gas", "formula": "H6BN3", "ligands": {"NH2": "amido"}, "about": "Each species is calculated as one molecule in vacuum, in its lowest form found. Molecules are chosen to fill series, and some have never been made.", "series": ["The ions of M(NH2)3, in the gas", "The ions of B(NH2)2X, in the gas", "The ions of BX3, in the gas", "The ions of BH₃₋ₙ(NH2)ₙ, in the gas", "The ions of BMe₃₋ₙ(NH2)ₙ, in the gas", "The ions of BF₃₋ₙ(NH2)ₙ, in the gas", "The ions of BCl₃₋ₙ(NH2)ₙ, in the gas", "The ions of B(NH2)ₙ, in the gas", "Ions by the loss of NH2 from M(NH2)3, in the gas", "Ions by the loss of NH2 from B(NH2)2X, in the gas", "Ions by the loss of X from B(NH2)2X, in the gas", "Ions by the loss of X from BX3, in the gas", "Ions by the loss of NH2 from BH₃₋ₙ(NH2)ₙ, in the gas", "Ions by the loss of NH2 from BMe₃₋ₙ(NH2)ₙ, in the gas", "Ions by the loss of NH2 from BF₃₋ₙ(NH2)ₙ, in the gas", "Ions by the loss of NH2 from BCl₃₋ₙ(NH2)ₙ, in the gas", "Ions by the loss of NH2 from B(NH2)ₙ, in the gas"], "method": {"program": "PySCF 2.15.1, with density fitting. Our own code converges most of its orbitals, by direct minimisation, moves the atoms, and does some of its sums in a faster order.", "structures": "Relaxed in ωB97X-D3(BJ) and def2-TZVP (def2-SVP on C and H past 12 atoms), with core potentials beyond Kr, and with diffuse s and p functions for an anion. Differences of its forces gave the harmonic vibrations. Hirshfeld's charges and spins rest on spherical, spin-restricted Hartree–Fock atoms in their ground configurations, with fractional fillings.", "search": "A neutral's shapes, conformers and spins were searched with the learned potential OrbMol-v2, and then with DFT. Each ion was relaxed in its likely spins, first in def2-SVP, from the neutral's structure, from forms that the potential proposed and, with up to 8 atoms, from stretched and bent ones. It's the lowest form that any start reached, even if its bonds changed. Other isomers weren't searched for, and may lie lower.", "energies": "Differences of single points on those structures, with all electrons and scalar relativity (X2C), in x2c-TZVPPall with diffuse s, p and d functions (on H, x2c-TZVPall with a diffuse s). Each electronic state is the lowest found in ωB97X-D3(BJ), and the other methods start from it. Open shells are unrestricted, and so is a singlet where that was found to lower it. The main method is ωB97M-V, whose VV10 term is added after convergence, and B2GP-PLYP is a double hybrid. Each species has the spin that is lowest in ωB97M-V, unless all three other functionals put another lower. PBE0, and r²SCAN more so, tend to spread a hole or an extra electron too widely, which makes such ions too stable. An anion counts only if it holds its electron, in ωB97M-V and at its own structure, since the energy of one that doesn't depends on the basis.", "CCSD(T)": "On BHandHLYP's determinant of the same state, in x2c-QZVPPall with diffuse s to f functions (on H, x2c-TZVPPall with diffuse s and p). The empty orbitals are cut to the natural ones with fillings over about 10⁻⁴, and MP2 adds the rest. The valence is correlated, with the outer core of groups 1 to 12 and the filled d shell of groups 13 and 14. It isn't extrapolated to a complete basis.", "shared_terms": "Every method's value includes the same spin–orbit shift, from two-component X2C with Boettger's screening, in a split-valence basis, with 30% exact and 70% non-collinear Slater exchange, whose spin part is scaled where a transition metal's spin would otherwise change. In tests that scaling itself lowered a state by up to 0.14 eV (2% of an ionisation energy), and which states had it isn't recorded. The shift can also miss much of a degenerate level's lowering, which matters most in small radicals of heavy metals. Adiabatic values and thresholds are for 0 K, with the same unscaled zero-point energies. Vertical ones have none. An affinity is positive where the anion lies below the neutral.", "neutrals_whose_search_was_refined_in_PBE0-D3(BJ)_in_dft": ["B(NH2)3", "B(NH2)2", "NH2"]}, "checks_against_measurements": ["On 58 measured vertical ionisation energies of main-group molecules (all closed-shell, and mostly halides, hydrides and organics), ωB97M-V is off by a mean of 0.14 eV (1.3%), which passes the limit of 3% that was set beforehand, as do its trends. Its mean signed error is -0.7%, and its largest is 0.64 eV. Its differences between related molecules are 8% off, and 123 of the 123 that are clearly not zero have the right sign. The other methods' mean errors are PBE0-D3(BJ) 2.6% on 58, r²SCAN-D4 3.9% on 58, B2GP-PLYP-D3(BJ) 1.5% on 58, CCSD(T) 0.8% on 57.", "On 34 measured adiabatic ionisation energies of main-group molecules (mostly small hydrides, halides and alkyls, and none of Ga, In, Sn or Zn), ωB97M-V is off by a mean of 0.16 eV (1.6%), which passes the limit of 3% that was set beforehand, as do its trends. It had no case like this one, so this counts as unchecked.", "On 16 measured thresholds of dissociative ionisation (of halomethanes, three hydrides and three carbonyls), ωB97M-V is off by a mean of 0.25 eV (2.1%), which passes the limit of 3% that was set beforehand, as do its trends. It had no case like this one, so this counts as unchecked.", "Vertical affinities and the other thresholds have no check of their own."], "check_of_the_search": "120 of these molecules, of up to 25 atoms, were drawn at random and calculated again from other starts, with twice the search. Of 63 main-group ones, 59 kept their ionisation energies and adiabatic affinity within 0.05 eV (about 0.5% of an ionisation energy), and in 1 a value changed by over 0.2 eV or only one search found the ion. Of 57 with a transition metal, 54 kept their ionisation energies and adiabatic affinity within 0.05 eV (about 0.5% of an ionisation energy), and in none a value changed by over 0.2 eV or only one search found the ion.", "check_in_a_second_code": "Psi4 1.11 repeated ωB97M-V's single points for 56 small molecules drawn at random, from its own first guess and with no search for the electronic state. Of 99 adiabatic ionisation energies and affinities, 88 agree within 0.02 eV (about 0.2% of an ionisation energy, or 1% of an affinity), and 9 differ by over 0.1 eV. In 8 of those Psi4's total energies are the higher, as they would be if it stopped in a higher state. The median difference is 0.3 meV. ", "ionisation": {"vertical_ionisation_energy": {"eV": {"ωB97M-V": 9.11, "PBE0-D3(BJ)": 8.84, "r²SCAN-D4": 8.62, "B2GP-PLYP-D3(BJ)": 9.08, "CCSD(T)": 9.21}, "agreement": "They agree on its sign, and span 0.59 eV (6% of ωB97M-V's).", "of_which_eV": {"spin–orbit": 0.0}}, "adiabatic_ionisation_energy": {"eV": {"ωB97M-V": 8.98, "PBE0-D3(BJ)": 8.73, "r²SCAN-D4": 8.57, "B2GP-PLYP-D3(BJ)": 8.95, "CCSD(T)": 9.08}, "agreement": "They agree on its sign, and span 0.51 eV (6% of ωB97M-V's).", "of_which_eV": {"zero-point": 0.0, "spin–orbit": 0.0}}, "the_ion's_relaxation_from_the_neutral's_structure_in_ωB97M-V_eV": -0.13, "the_orbital_that_is_emptied_in_ωB97M-V": {"percent_on": {"N 2p": 100}, "rms_radius_Å": 1.6, "without_that_electron_it_is_a": "doublet"}}, "attachment": {"notes": ["At the neutral's structure, B(NH2)3⁻ isn't bound in these calculations, so no vertical affinity is given.", "No form of B(NH2)3⁻ was found that holds its electron and lies less than 1 eV above B(NH2)3, in ωB97X-D3(BJ) and without zero-point energy."]}, "breaking": {"a_threshold_is": "The least energy that an electron has to bring, for two parts at rest in their lowest forms. An ion can appear later than that, since no barrier or rate of breaking is calculated, and attachment happens only at the molecule's resonances, which aren't calculated either. A negative threshold means that the step gives out energy. To break a bond into neutrals or an ion pair, an electron usually has to excite the molecule first, which can take several eV more than the energy given. Only the breaks that are listed were calculated, and another, such as one within a ligand or the loss of H2 or HX, may need less.", "breaks": [{"parts": [{"species": "B(NH2)2", "name": "diamidoboron", "spins": {"B(NH2)2": "doublet", "B(NH2)2⁺": "singlet", "B(NH2)2⁻": "singlet"}, "in_ωB97M-V_eV": {"adiabatic ionisation energy": 5.65, "adiabatic electron affinity": 0.06}}, {"species": "NH2", "name": "amino radical", "spins": {"NH2": "doublet", "NH2⁺": "triplet", "NH2⁻": "singlet"}, "in_ωB97M-V_eV": {"adiabatic ionisation energy": 11.11, "adiabatic electron affinity": 0.67}}], "thresholds": [{"bond dissociation energy at 0 K": "B(NH2)3 → B(NH2)2 + NH2", "eV": {"ωB97M-V": 5.42, "PBE0-D3(BJ)": 5.19, "r²SCAN-D4": 5.01, "B2GP-PLYP-D3(BJ)": 5.29, "CCSD(T)": 5.33}, "agreement": "They agree on its sign, and span 0.41 eV (8% of ωB97M-V's).", "of_which_eV": {"zero-point": -0.23, "spin–orbit": 0.0}}, {"dissociative ionisation": "e⁻ + B(NH2)3 → B(NH2)2⁺ + NH2 + 2 e⁻", "eV": {"ωB97M-V": 11.07, "PBE0-D3(BJ)": 11.08, "r²SCAN-D4": 10.96, "B2GP-PLYP-D3(BJ)": 11.06, "CCSD(T)": 11.16}, "agreement": "They agree on its sign, and span 0.20 eV (2% of ωB97M-V's).", "of_which_eV": {"zero-point": -0.18, "spin–orbit": 0.0}, "dissociation_energy_of_B(NH2)3⁺_into_these_in_ωB97M-V_eV": 2.09}, {"dissociative ionisation": "e⁻ + B(NH2)3 → B(NH2)2 + NH2⁺ + 2 e⁻", "eV": {"ωB97M-V": 16.53, "PBE0-D3(BJ)": 16.28, "r²SCAN-D4": 16.09, "B2GP-PLYP-D3(BJ)": 16.37, "CCSD(T)": 16.46}, "agreement": "They agree on its sign, and span 0.44 eV (3% of ωB97M-V's).", "of_which_eV": {"zero-point": -0.29, "spin–orbit": 0.0}, "dissociation_energy_of_B(NH2)3⁺_into_these_in_ωB97M-V_eV": 7.55}, {"dissociative attachment": "e⁻ + B(NH2)3 → B(NH2)2⁻ + NH2", "eV": {"ωB97M-V": 5.37, "PBE0-D3(BJ)": 5.29, "r²SCAN-D4": 5.14, "B2GP-PLYP-D3(BJ)": 5.31, "CCSD(T)": 5.17}, "agreement": "They agree on its sign, and span 0.23 eV (4% of ωB97M-V's).", "of_which_eV": {"zero-point": -0.3, "spin–orbit": 0.0}}, {"dissociative attachment": "e⁻ + B(NH2)3 → B(NH2)2 + NH2⁻", "eV": {"ωB97M-V": 4.75, "PBE0-D3(BJ)": 4.65, "r²SCAN-D4": 4.48, "B2GP-PLYP-D3(BJ)": 4.64, "CCSD(T)": 4.61}, "agreement": "They agree on its sign, and span 0.27 eV (6% of ωB97M-V's).", "of_which_eV": {"zero-point": -0.24, "spin–orbit": 0.0}}, {"ion pair": "e⁻ + B(NH2)3 → B(NH2)2⁺ + NH2⁻ + e⁻", "eV": {"ωB97M-V": 10.4, "PBE0-D3(BJ)": 10.54, "r²SCAN-D4": 10.43, "B2GP-PLYP-D3(BJ)": 10.42, "CCSD(T)": 10.44}, "agreement": "They agree on its sign, and span 0.14 eV (1% of ωB97M-V's).", "of_which_eV": {"zero-point": -0.19, "spin–orbit": 0.0}}]}], "notes": ["In ωB97M-V the lowest dissociative ionisation here is e⁻ + B(NH2)3 → B(NH2)2⁺ + NH2 + 2 e⁻, at 11.07 eV. It's the lowest in the other methods too.", "In ωB97M-V the lowest dissociative attachment here is e⁻ + B(NH2)3 → B(NH2)2 + NH2⁻, at 4.75 eV. It's the lowest in the other methods too."]}, "structures": [{"species": "B(NH2)3", "spin": "singlet", "in_ωB97X-D3(BJ)": {"parts": [{"part": "B", "count": 1, "Hirshfeld_charge_e": 0.19}, {"part": "NH2", "count": 3, "distances_Å": {"B–N": 1.431}, "Hirshfeld_charge_e": -0.07}], "angles_degrees": {"N–B–N": [120]}, "zero_point_energy_eV": 2.25, "atoms_Å": "B 0.000 0.000 0.000; N 0.976 0.822 -0.649; H 1.946 0.826 -0.394; H 0.764 1.407 -1.436; N 0.383 -0.831 1.101; H 1.303 -0.819 1.501; H -0.272 -1.385 1.621; N -1.359 0.011 -0.450; H -1.668 0.536 -1.247; H -2.075 -0.562 -0.043"}}, {"species": "B(NH2)3⁺", "spin": "doublet", "⟨S²⟩_in_ωB97M-V": 0.77, "starts_relaxed": {"by the learned potential": 28, "by DFT": 2}, "in_ωB97X-D3(BJ)": {"parts": [{"part": "B", "count": 1, "Hirshfeld_charge_e": 0.28, "Hirshfeld_spin": 0.01}, {"part": "NH2", "count": 2, "distances_Å": {"B–N": 1.45}, "Hirshfeld_charge_e": 0.33, "Hirshfeld_spin": 0.51}, {"part": "NH2", "count": 1, "distances_Å": {"B–N": 1.39}, "Hirshfeld_charge_e": 0.07, "Hirshfeld_spin": -0.02}], "angles_degrees": {"N–B–N": [111, 125]}, "zero_point_energy_eV": 2.253, "atoms_Å": "B 0.000 0.000 0.000; N 0.909 0.856 -0.737; H 1.896 0.947 -0.516; H 0.630 1.425 -1.527; N 0.363 -0.785 1.088; H 1.297 -0.827 1.459; H -0.281 -1.374 1.590; N -1.338 0.075 -0.554; H -1.588 0.655 -1.345; H -2.124 -0.452 -0.188"}}], "run_times": ["ωB97X-D3(BJ) relaxations of a neutral species, with its vibrations, and its single points in four functionals and with spin–orbit coupling, and its ions at that structure, its Hartree–Fock orbitals and its dipole in small fields, in PySCF, 3 runs (3 to 10 atoms): 36 to 366 s each on 4 vCPUs (AMD EPYC).", "CCSD(T) in a quadruple-zeta basis, in PySCF, 2 runs (10 atoms): 163 to 191 s each on 8 vCPUs (AMD EPYC, Intel Xeon).", "search over the ions' shapes, conformers and spins, with the learned potential OrbMol-v2, 3 runs (3 to 10 atoms): 16 to 57 s each on 4 vCPUs (AMD EPYC).", "ωB97X-D3(BJ) relaxations of a cation, with its vibrations, and its single points in four functionals and with spin–orbit coupling, in PySCF, 3 runs (3 to 10 atoms): 22 to 480 s each on 4 vCPUs (AMD EPYC).", "ωB97X-D3(BJ) relaxations of an anion, in PySCF (10 atoms): 89 s on 4 vCPUs (AMD EPYC).", "CCSD(T) in a quadruple-zeta basis, in PySCF, 6 runs (3 to 7 atoms): 9 to 129 s each on 4 vCPUs (AMD EPYC).", "ωB97X-D3(BJ) relaxations of an anion, with its vibrations, and its single points in four functionals and with spin–orbit coupling, in PySCF, 2 runs (3 to 7 atoms): 26 to 154 s each on 4 vCPUs (AMD EPYC)."]}